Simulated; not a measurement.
{"formula": "Cs2S3", "space_group": "Cmc2_1", "property": "band gap", "method": {"name": "HSE06, without phonons or spin–orbit coupling, but for the values that name the coupling", "program": "dft", "known_error": "In our tests on 150 semiconductors to which it gave 1 to 4 eV, HSE06 missed the measured gap by 0.3 eV on average, and was up to about 1 eV too narrow in ionic ones."}, "notes": ["HSE06's band edges were sought on its k-mesh, at points where the ground state's bands lie at or near their edges, and where its own levels pointed to a narrower gap. So a place that symmetry doesn't fix is usually taken from those bands, and is only rough.", "Coordinates of k are in the reciprocal axes of the conventional cell."], "structure": {"cell": {"a": 7.619, "b": 11.006, "c": 7.957}, "sites": [["Cs", "4a", 0, 0.0704, 0], ["Cs", "4a", 0, 0.3983, 0.7738], ["S", "4a", 0, 0.2938, 0.3053], ["S", "8b", 0.2204, 0.3346, 0.1599]], "relaxed_in": "r²SCAN+rVV10", "starting_structure": "a measured one from the Crystallography Open Database"}, "values": {"band_gap_eV": 2.42, "gap_type": "indirect", "valence_top_at": "near k = (0.64, 0, 0)", "conduction_bottom_at": "zone-boundary point k = (0, 1, 0)", "least_direct_gap_eV": 2.48, "least_direct_gap_at": "zone-boundary point k = (0, 1, 0)", "band_gap_with_spin_orbit_eV": 2.41}, "ground_state": {"method": "r²SCAN+rVV10", "program": "dft", "energy_above_hull_meV_per_atom": 0, "band_gap_eV": 1.62, "magnetic_order": "none"}, "notes_on_the_results": {"notes": ["At their nearest, the two edges' k-points lie 0.30 Å⁻¹ apart.", "The gap with spin–orbit coupling is HSE06's, less the 0.01 eV that the coupling takes from the gap in r²SCAN on this structure."]}, "run_times": {"this_property": ["HSE06 single point with band energies (10 atoms, 36 k-points, bands at 5 k-points): 29 s on 16 vCPUs (AMD EPYC).", "r²SCAN single point, 2 runs (10 atoms): 12 s (36 k-points) and 18 s (128 k-points) on 4 vCPUs (AMD EPYC).", "r²SCAN single point with band energies, 2 runs (10 atoms, 36 k-points): 12 s (bands at 10 k-points) and 24 s (bands at 56 k-points) on 4 vCPUs (AMD EPYC).", "r²SCAN+SOC single point with band energies (10 atoms, 36 k-points, with a search for the band edges over many further k-points): 37 s on 16 vCPUs (AMD EPYC).", "Together these used 22 vCPU-minutes.", "Of these, the runs added for a study of the band edges with spin–orbit coupling (methods run: r²SCAN, r²SCAN+SOC) used 14 vCPU-minutes.", "A calculation may also rest on runs that weren't added for it."]}}